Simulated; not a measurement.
{"formula": "LiMnO4·3H2O", "space_group": "P6_3mc", "property": "band gap under pressure", "method": {"name": "r²SCAN+rVV10, from cells of slightly less and more volume with the shape and atoms relaxed, at 0 K", "program": "dft", "known_error": "In our tests of r²SCAN on nine mostly stiff crystals without moments, the gap's dE/d ln V was on average 1.0 eV from the measured one and its dE/dP 7 meV per GPa, though a soft crystal's error per GPa can be many times that."}, "notes": ["Its molecules, chains or layers are only weakly bound to one another, so the modulus, and any slope per GPa, is rough.", "The remaining notes are on the crystal's structure and ground state.", "The gap in r²SCAN+rVV10 is typically 20 to 30% too narrow, by our tests."], "caution": "Some of these results are doubtful; see the notes after them.", "values": {"gap_slope_with_pressure_meV_per_GPa": null, "gap_slope_with_log_volume_eV": null, "least_direct_gap_slope_with_log_volume_eV": null, "hydrostatic_bulk_modulus_GPa": 26.9}, "structure": {"cell": {"a": 7.6, "c": 5.236}, "sites": [["Li", "2a", 0, 0, 0], ["Mn", "2b", "1/3", "2/3", 0.2407], ["O", "2b", "1/3", "2/3", 0.9378], ["O", "6c", 0.1233, 0.8767, 0.7491], ["O", "6c", 0.4481, 0.5519, 0.3411], ["H", "12d", 0.0663, 0.3357, 0.763]], "relaxed_in": "r²SCAN+rVV10", "starting_structure": "a calculated one from the Materials Project"}, "ground_state": {"method": "r²SCAN+rVV10", "program": "dft", "energy_above_hull_meV_per_atom": 46, "band_gap_eV": 2.38, "magnetic_order": "none"}, "notes_on_the_results": {"notes": ["With 2% less and more volume (steps of 0.02 in ln V), and the shape and atoms relaxed, the pressure changes by +0.57 and −0.50 GPa, which is a bulk modulus of 26.9 GPa. Each 1% of volume changes a by 0.22% and c by 0.56%.", "The r²SCAN+rVV10 gap changes by −42 meV when squeezed and by +20 meV when stretched. Those make no single slope. The squeezed side alone gives a dE/d ln V of 2.09 eV and the stretched side 1.02, and neither counts as a result.", "The least direct gap changes by −51 meV when squeezed and by +6 meV when stretched. Those make no single slope. The squeezed side alone gives a dE/d ln V of 2.56 eV and the stretched side 0.30, and neither counts as a result."]}, "run_times": {"this_property": ["r²SCAN+rVV10 relaxation in a fixed cell, 3 runs (30 atoms, 175 k-points): from 20 s (1 step) to 2.6 min (5 steps) on 4 vCPUs, summing to 3.6 min.", "r²SCAN+rVV10 relaxation in a fixed cell, 2 runs (30 atoms, 175 k-points): 10 s (1 step) and 13 s (4 steps) on 16 vCPUs (AMD EPYC).", "r²SCAN+rVV10 single point with band energies, 3 runs (30 atoms, 45 k-points, bands at 27 k-points): 7 to 9 s each on 16 vCPUs (AMD EPYC), summing to 23 s.", "Together these used 27 vCPU-minutes."]}}